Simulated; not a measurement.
{"formula": "Nb2F13", "space_group": "P-1", "property": "effective masses", "method": {"name": "r²SCAN+rVV10 without spin–orbit coupling or phonons, as the bare bands' conductivity masses, averaged over each edge's carriers at 300 K", "program": "The DFT code and BoltzTraP2 26.3.1"}, "notes": ["A carrier's mass is the harmonic mean over directions.", "The distance to the next band is the least at one k-point, among the states within 0.1 eV of the edge.", "A density-of-states mass is that of one band with both spins which would hold as many carriers.", "The moments are held in their order, which a real crystal may have lost at 300 K. Another order, even of nearly the same energy, can halve or double a heavy mass.", "Values are capped at 50 mₑ. A heavier mass is only rough, and the interpolation's noise can make it far too light.", "Coordinates of k are in the reciprocal axes of the conventional cell.", "The remaining notes are on the crystal's structure and ground state.", "Where the moments lie on non-metals, the gap in r²SCAN+rVV10 can be far narrower than a hybrid functional's.", "r²SCAN+rVV10 can choose the wrong magnetic order, or give one to a crystal that really has none."], "caution": "Some of these results are doubtful; see the notes after them.", "values": {"electron_mass_mₑ": "over 50", "electron_masses_by_direction_mₑ": {"at 9° from c": "over 50", "at 14° from the normal to the ac plane": "over 50", "at 2° from the normal to the bc plane": "over 50"}, "electron_density_of_states_mass_mₑ": 22, "effective_density_of_conduction_states_at_300_K_per_cm3": 2.7e+21, "conduction_bottom_at": "zone-boundary point k = (0.5, 0, 0.5)", "distance_to_the_next_conduction_band_of_its_spin_eV": 3.38, "distance_to_the_conduction_bottom_of_the_other_spin_eV": 3.39, "hole_mass_mₑ": "over 50", "hole_masses_by_direction_mₑ": {"at 15° from [01−1]": "over 50", "at 25° from [10−1]": "over 50", "at 16° from [110]": "over 50"}, "hole_density_of_states_mass_mₑ": 36, "effective_density_of_valence_states_at_300_K_per_cm3": 5.5e+21, "valence_top_at": "zone-boundary point k = (0, 0.5, 0.5)", "distance_to_the_next_valence_band_of_its_spin_eV": 0.03, "distance_to_the_valence_top_of_the_other_spin_eV": 0.0}, "structure": {"cell": {"a": 5.034, "b": 6.056, "c": 7.068, "alpha": 71.86, "beta": 86.47, "gamma": 79.97}, "sites": [["Nb", "2i", 0.1687, 0.8691, 0.3295], ["F", "1a", 0, 0, 0], ["F", "2i", 0.0395, 0.6239, 0.2887], ["F", "2i", 0.0642, 0.1981, 0.1793], ["F", "2i", 0.1904, 0.0852, 0.5212], ["F", "2i", 0.3445, 0.6729, 0.5556], ["F", "2i", 0.3798, 0.568, 0.9552], ["F", "2i", 0.4896, 0.8694, 0.1917]], "relaxed_in": "r²SCAN+rVV10", "starting_structure": "a calculated one from the Alexandria database"}, "ground_state": {"method": "r²SCAN+rVV10", "program": "dft", "energy_above_hull_meV_per_atom": 81, "magnetic_order": "ferromagnetic", "kind_of_order_is_decided_in_this_method": false}, "notes_on_the_results": {"notes": ["Electrons, whose edge lies at the zone-boundary point k = (0.5, 0, 0.5): 79 mₑ at 9° from c, 400 at 14° from the normal to the ac plane and 5500 at 2° from the normal to the bc plane, with a harmonic mean of 200. Their density-of-states mass, that of one band with both spins which would hold as many carriers as all their valleys do, is 22.4 mₑ. At the edge's own wavevector, the next band of its spin lies 3.38 eV higher. Among the states within 0.1 eV of the edge, that vertical distance is no smaller. The other spin's edge lies about 3.39 eV higher.", "Holes, whose edge lies at the zone-boundary point k = (0, 0.5, 0.5): 130 mₑ at 15° from [01−1], 500 at 25° from [10−1] and 1600 at 16° from [110], with a harmonic mean of 300. Their density-of-states mass, that of one band with both spins which would hold as many carriers as all their valleys do, is 36.4 mₑ. At the edge's own wavevector, the next band of its spin lies 0.07 eV lower. Among the states within 0.1 eV of the edge, that vertical distance falls to about 0.03 eV. The other spin's edge lies at about the same level.", "HSE06 puts the valence top at zone-boundary point k = (0.5, 0.5, 0.5), so the holes' masses may differ from these.", "The gap of these bands, 1.23 eV, is well under HSE06's, 3.04, so their edges may be other states than the real ones, or have other shapes.", "The remaining notes are on the crystal's structure and ground state.", "The magnetic order is undecided, since the lowest states are too close to rank with confidence."], "on_the_method": {"known_error": "We have no test on magnets or on bands as narrow as its electrons' and holes', whose masses depend strongly on the functional, and whose real carriers often hop as small polarons."}}, "run_times": {"this_property": ["r²SCAN+rVV10 single point with band energies, 4 runs (15 atoms, 216 k-points, spin-polarised): from 21 s (bands at 40 k-points) to 55 s (bands at 320 k-points) on 16 vCPUs, summing to 2.4 min.", "BoltzTraP2, band interpolation and Boltzmann transport (15 atoms, 5 bands, 141 irreducible k-points): 4 s on 4 vCPUs (AMD EPYC).", "Together these used 39 vCPU-minutes."]}}